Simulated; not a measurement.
{"series": "Capture at the levels of Cd_Ti in tetragonal SrTiO₃", "what_changes": "the charge", "about": "These values are gathered from the members' own records, and the series may have further members that aren't given here. A pair of members is compared in the methods that have both. The methods disagree on it if two put it in opposite orders, each by more than any stated margin, and it's otherwise too close to tell if one is within that margin. Signs are counted likewise. A percentage is null where the mean size is within the margin. Agreement between methods doesn't show that they're right.", "quantities": [{"quantity": "the level above the valence band, in eV", "methods_and_checks": ["DFT, in supercells of 120 to 224 sites, with the screened hybrid HSE06, r²SCAN with 1/ε∞ of exact exchange (DD-r²SCAN), the middle-range hybrid HISS and plain r²SCAN. Each has its own band edges and its own curves, along the line between the two charges' minima. A small v is a vacancy. HSE06's levels passed their lab check, missing 55 measured ones, mostly in Si, Ge and GaN, by 0.13 eV on average (10% of the gap), while HISS's and r²SCAN's failed it. HSE06's differences within a host missed by 0.14 eV, nearly their own mean size, its only three in oxides were about 0.4 eV too shallow, and no gate oxide or silicon nitride was checked."], "members": [{"member": "(+1/0)", "note": "Its own record has further notes. It's outside the gap in r²SCAN.", "HSE06": 0.49, "DD-r²SCAN": 0.68, "r²SCAN": -0.01}, {"member": "(0/-1)", "note": "-1 is never the stable charge. Its own record has further notes.", "HSE06": 1.27, "HISS": 1.81, "r²SCAN": 0.24}, {"member": "(-1/-2)", "note": "-1 is never the stable charge. Its own record has further notes. It's outside the gap in r²SCAN.", "HSE06": 0.46, "DD-r²SCAN": 0.66, "HISS": 0.8}]}, {"quantity": "the mean of the two charges' relaxation energies, in eV", "methods_and_checks": ["DFT, in supercells of 120 to 224 sites, with the screened hybrid HSE06, r²SCAN with 1/ε∞ of exact exchange (DD-r²SCAN), the middle-range hybrid HISS and plain r²SCAN. Each has its own band edges and its own curves, along the line between the two charges' minima. A small v is a vacancy. These missed their lab check: 20 in HSE06, mostly in GaN, were too large by 0.17 eV on average (53% of their mean), as an offset and not a factor, though changes within a host were good to 28%."], "members": [{"member": "(+1/0)", "note": "Its own record has further notes. HSE06's, DD-r²SCAN's, HISS's and r²SCAN's rest on an extended curve.", "HSE06": 1.42, "DD-r²SCAN": 1.43, "HISS": 1.55}, {"member": "(0/-1)", "note": "-1 is never the stable charge. Its own record has further notes. HSE06's, HISS's and r²SCAN's rest on an extended curve.", "HSE06": 2.92, "HISS": 3.55}, {"member": "(-1/-2)", "note": "-1 is never the stable charge. Its own record has further notes. HSE06's, DD-r²SCAN's and HISS's rest on an extended curve.", "HSE06": 1.29, "DD-r²SCAN": 1.29, "HISS": 1.57}]}, {"quantity": "the classical barrier to capturing an electron, in eV, where the level is in the gap and the curves give one under 2.5", "methods_and_checks": ["DFT, in supercells of 120 to 224 sites, with the screened hybrid HSE06, r²SCAN with 1/ε∞ of exact exchange (DD-r²SCAN), the middle-range hybrid HISS and plain r²SCAN. Each has its own band edges and its own curves, along the line between the two charges' minima. A small v is a vacancy. These missed their lab check: half of 16 in HSE06 were 0.12 to 2.3 eV where the measured activation energy is under 0.09, so a high one doesn't show that the real capture is slow."], "members": [{"member": "(+1/0)", "note": "Its own record has further notes."}, {"member": "(0/-1)", "note": "-1 is never the stable charge. Its own record has further notes."}, {"member": "(-1/-2)", "note": "-1 is never the stable charge. Its own record has further notes."}]}, {"quantity": "the classical barrier to capturing a hole, in eV, where the level is in the gap and the curves give one under 2.5", "methods_and_checks": ["DFT, in supercells of 120 to 224 sites, with the screened hybrid HSE06, r²SCAN with 1/ε∞ of exact exchange (DD-r²SCAN), the middle-range hybrid HISS and plain r²SCAN. Each has its own band edges and its own curves, along the line between the two charges' minima. A small v is a vacancy. These missed their lab check: half of 16 in HSE06 were 0.12 to 2.3 eV where the measured activation energy is under 0.09, so a high one doesn't show that the real capture is slow."], "members": [{"member": "(+1/0)", "note": "Its own record has further notes. HSE06's, DD-r²SCAN's and HISS's rest on an extended curve.", "DD-r²SCAN": 0.08, "HISS": 0.08}, {"member": "(0/-1)", "note": "-1 is never the stable charge. Its own record has further notes. r²SCAN's rests on an extended curve."}, {"member": "(-1/-2)", "note": "-1 is never the stable charge. Its own record has further notes. HSE06's, DD-r²SCAN's and HISS's rest on an extended curve.", "DD-r²SCAN": 0.05, "HISS": 0.08}]}]}